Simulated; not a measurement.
{"formula": "K4Nb6O17", "space_group": "Pnma", "property": "a first look at the phonon spectrum and its stability", "method": {"name": "harmonic phonons in a learned potential, starting from the crystal as relaxed in r²SCAN", "program": "the learned potential PET-MAD", "settings": {"potential": "PET-MAD"}, "run_in": "PET-MAD", "by_quantity": ["standard entropy: PET-MAD, harmonic, on a structure that the potential relaxed and DFT didn't, at 298 K", "heat capacity: PET-MAD, harmonic, at constant volume, on a structure that the potential relaxed and DFT didn't, at 298 K", "highest phonon at Γ without LO–TO splitting: PET-MAD, harmonic, on a structure that the potential relaxed and DFT didn't"], "in_general": "The potential, and not DFT, relaxes the crystal. Force constants come from moving each atom in a supercell. A potential has no electric fields or spins, so the LO–TO splitting is missing. In PET-MAD, 14 of 217 non-magnetic crystals known at room temperature have imaginary modes, and nine in ten of the stable ones' entropies lie within 8% of measured ones (CRC Handbook; Robie and Hemingway, 1995). The potential gives the forces, and no DFT is run. Our own scripts relax the crystal, and find the force constants and frequencies at the calculated wavevectors. phonopy interpolates, and the scripts sum over its modes."}, "notes": ["Harmonic phonons in the learned potential PET-MAD, which learned r²SCAN, from moving each atom in a supercell at least 12 Å across. The potential itself relaxed the crystal, to 15.52 Å³ per atom, and every value here is for that structure, which DFT didn't relax. The potential has no electric fields, so a polar insulator's LO–TO splitting is missing, and the top of its spectrum may be too low.", "Dispersion: the lowest and highest modes' frequencies in cm⁻¹ along three lines from Γ, in the reciprocal axes of the conventional cell, up to the wave that doubles the primitive cell. A point with * is interpolated."], "caution": "Some of these results are doubtful; see the notes after them.", "structure": {"cell": {"a": 33.088, "b": 7.829, "c": 6.496}, "sites": [["K", "4c", 0.0192, 0.25, 0.2214], ["K", "4c", 0.084, 0.25, 0.6629], ["K", "4c", 0.2174, 0.25, 0.3479], ["K", "4c", 0.281, 0.25, 0.8466], ["Nb", "4c", 0.4051, 0.25, 0.3574], ["Nb", "4c", 0.4514, 0.25, 0.8143], ["Nb", "8d", 0.1259, 0.0069, 0.2341], ["Nb", "8d", 0.1748, 0.0025, 0.7907], ["O", "4c", 0.0036, 0.25, 0.6286], ["O", "4c", 0.1199, 0.25, 0.211], ["O", "4c", 0.1694, 0.25, 0.7727], ["O", "4c", 0.3424, 0.25, 0.2813], ["O", "4c", 0.3805, 0.25, 0.6946], ["O", "4c", 0.4296, 0.25, 0.1056], ["O", "4c", 0.4545, 0.25, 0.5107], ["O", "8d", 0.068, 0.5118, 0.3057], ["O", "8d", 0.1087, 0.5125, 0.9091], ["O", "8d", 0.1488, 0.0033, 0.4937], ["O", "8d", 0.1793, 0.5018, 0.0889], ["O", "8d", 0.2255, 0.5238, 0.707]], "relaxed_in": "r²SCAN", "starting_structure": "a measured one from the Crystallography Open Database"}, "values": {"has_no_imaginary_phonon_by_a_learned_potential": true, "lowest_optical_phonon_at_Γ_(negative_if_imaginary)_by_a_learned_potential_in_cm⁻¹": 18, "highest_phonon_at_Γ_without_the_LO_shift_by_a_learned_potential_in_cm⁻¹": 907, "lowest_phonon_among_the_waves_that_double_the_cell_(negative_if_imaginary)_by_a_learned_potential_in_cm⁻¹": 10, "most_imaginary_phonon_(negative_or_0_if_there_is_none)_by_a_learned_potential_in_cm⁻¹": 0, "top_of_the_phonon_spectrum_by_a_learned_potential_in_cm⁻¹": 912, "mean_phonon_frequency_by_a_learned_potential_in_cm⁻¹": 327, "ratio_of_the_lowest_phonon_gap's_upper_edge_to_its_lower_(1_if_there_is_no_gap)_by_a_learned_potential": 1.03, "zero-point_energy_by_a_learned_potential_in_meV_per_atom": 60.8, "vibrational_entropy_at_298_K_by_a_learned_potential_in_J/(K·mol_of_atoms)": 23.4, "harmonic_heat_capacity_at_298_K_by_a_learned_potential_in_J/(K·mol_of_atoms)": 19.7}, "notes_on_the_results": {"notes": ["Stability: no mode is imaginary at the wavevectors that were calculated. Between them the interpolation dips to 36i cm⁻¹ in a few modes, which is probably its own error. But the mode of 10 cm⁻¹ at q = (1/2, 0, 0) is within the calculation's noise of zero, and so might be imaginary. A weak instability to a uniform strain can be missed. Here q is in the reciprocal axes of the conventional cell.", "At Γ the optical modes are at 18, 21, 21, 22, 29, 30, 40, 43, 58, 65, 65, 67, 68, 70, 71, 71, 75, 75, 75, 76, 77, 79, 79, 80 (×2), 81, 83, 85, 85, 86, 87, 90, 91, 91, 91, 92, 94, 95, 95, 96, 97, 98, 99, 99, 99, 101, 102, 103, 103, 105, 107, 110, 110, 110, 111, 111, 113, 114, 114, 115, 116, 116, 116, 119, 119, 120, 122, 124, 125, 130, 130, 130, 132, 132, 136, 138, 138, 139, 140, 142 (×2), 144, 146, 148, 148, 150, 151, 152, 152, 154, 155, 155, 156, 158, 161, 162, 164, 165, 166, 170, 171, 175, 179, 180, 181, 182, 184, 184, 184, 188, 188, 189, 190, 190, 194, 198 (×2), 202, 203, 203 (×2), 205, 206, 206, 207, 208, 208, 209, 209, 209, 209, 211, 211, 216, 218, 219, 221, 222, 223, 224, 226, 231, 234, 235, 238, 239, 240, 240, 240, 241, 243, 246, 247, 256, 256, 256, 256, 257, 257, 258, 258, 258, 258, 261, 261, 265, 265, 265, 265, 273, 274, 275, 276, 282, 283, 283, 284, 292, 293, 293, 294, 301, 301, 302, 302, 302, 303, 303, 304, 307, 308, 309, 309, 322, 323, 323, 323, 337, 337, 338, 338, 356, 356, 361, 361, 361, 362, 362, 363, 368, 369, 369, 370, 380, 382, 384, 384, 387, 388, 390, 390, 413, 413, 414, 415, 432, 432, 433, 433, 440, 440, 440, 441, 455, 460, 462, 463, 481, 481, 484, 484, 490, 490, 490, 491, 507, 508, 508, 508, 508, 513, 516, 517, 520, 521, 529, 530, 538, 539, 539, 540, 546, 546, 546, 547, 554, 560, 565, 565, 566, 566, 568, 569, 570, 573, 575, 576, 591, 591, 591, 591, 616, 617, 617, 617, 622, 623, 625, 625, 670, 689, 689, 705, 743 (×2), 756 (×2), 773, 777, 778, 781, 833, 833, 833, 836, 836, 847, 849, 850, 853 (×2), 858 (×2), 865, 870, 871, 872, 878, 878, 893 and 907 cm⁻¹. The whole spectrum's top is 912 cm⁻¹.", "On the zone's boundary, where a wave doubles the cell, the lowest mode at each point is 10 cm⁻¹ at q = (1/2, 0, 0), 32 cm⁻¹ at q = (0, 1/2, 0), 33 cm⁻¹ at q = (1/2, 1/2, 0), 41 cm⁻¹ at q = (0, 1/2, 1/2), 41 cm⁻¹ at q = (1/2, 1/2, 1/2), 49 cm⁻¹ at q = (0, 0, 1/2) and 49 cm⁻¹ at q = (1/2, 0, 1/2). The softest has 57% of its kinetic energy on Nb, 28% on O and 15% on K, and moves the atoms mostly along b.", "Branches, with each element's share of their kinetic energy: 228 from 0 to 415 cm⁻¹ (51% O, 28% Nb, 21% K); 12 from 428 to 465 cm⁻¹ (92% O); 8 from 477 to 500 cm⁻¹ (92% O); 56 from 506 to 801 cm⁻¹ (90% O); 20 from 815 to 912 cm⁻¹ (91% O). The widest gap between them spans 14 cm⁻¹. The lowest gap runs from 415 to 428 cm⁻¹, and the frequency of its upper edge is 1.03 times that of its lower edge.", "The mean frequency is 327 cm⁻¹. By element it is 111 for K, 244 for Nb and 407 for O. At 298 K the root-mean-square displacement along one axis, averaged over all directions, is 0.175 Å for K, 0.141 Å for Nb and 0.162 Å for O. No displacement here counts as a value, and each may be far off, since they rest on the longest waves, which the interpolation makes too soft.", "The zero-point energy is 60.8 meV per atom, and the vibrational free energy, with it, is 25 meV per atom at 298 K, −74 at 600 K and −261 at 1000 K. At 298 K the entropy is 23.4 and the heat capacity at constant volume 19.7 J/(K·mol of atoms), which is 79% of 3R. These leave out anharmonicity, thermal expansion and any part of the electrons or spins.", "Along (ζ, 0, 0), ζ = 0: 0 (×3), 18, 21, 21, 22, 29, 30, 40, 43, 58, 65, 65, 67, 68, 70, …, 872, 878, 878, 893, 907; ζ = 1/4*: 5, 6, 10, 15, 17, 24, 26, 28 (×2), 34, 49, 57, 65, 65, 67, 68, …, 872, 878, 878, 896, 905; ζ = 1/2: 10 (×2), 11 (×2), 21 (×2), 27 (×2), 29 (×2), 54 (×2), 65 (×2), 68 (×2), 70 (×2), 74 (×2), 75 (×2), 76 (×2), 79 (×2), 80 (×2), 83 (×2), …, 858 (×2), 869 (×2), 871 (×2), 878 (×2), 901 (×2).", "Along (0, ζ, 0), ζ = 0: as above; ζ = 1/4*: 10, 22, 26, 30, 33, 37, 38, 44, 58, 59, 62, 66, 67, 67, 68, …, 872, 881, 884, 891, 899; ζ = 1/2: 32 (×2), 34 (×2), 49 (×2), 50 (×2), 55 (×2), 55 (×2), 65 (×2), 67 (×2), 72 (×2), 74 (×2), 81 (×2), 83 (×2), 84 (×2), 85 (×2), 88 (×2), …, 858 (×2), 874 (×2), 874 (×2), 894 (×2), 894 (×2).", "Along (0, 0, ζ), ζ = 0: as above; ζ = 1/4*: 14i, 11i, 22, 24, 34, 38, 38, 41, 43, 46, 46, 57, 60, 63, 63, …, 881, 892, 896, 901, 904; ζ = 1/2: 49 (×2), 50 (×2), 51 (×2), 57 (×2), 61 (×2), 62 (×2), 64 (×2), 64 (×2), 71 (×2), 71 (×2), 75 (×2), 75 (×2), 78 (×2), 80 (×2), 83 (×2), …, 866 (×2), 866 (×2), 869 (×2), 905 (×2), 912 (×2)."], "on_the_method": {"caveats": ["The mode of 10 cm⁻¹ at q = (1/2, 0, 0) is within the calculation's noise of zero, and so might be imaginary.", "Stability: no mode is imaginary at the wavevectors that were calculated. Between them the interpolation dips to 36i cm⁻¹ in a few modes, which is probably its own error. But the mode of 10 cm⁻¹ at q = (1/2, 0, 0) is within the calculation's noise of zero, and so might be imaginary."]}}, "run_times": {"this_calculation": ["The learned potential PET-MAD, relaxation, and finite-displacement phonons in a supercell (864 atoms, 648 displacements): 22 min on 16 vCPUs (AMD EPYC).", "phonopy, phonon spectrum and thermal properties from given force constants (108 atoms): 12 s on 4 vCPUs (AMD EPYC).", "phonopy, phonon dispersion from given force constants (108 atoms): 3 s on 4 vCPUs (AMD EPYC).", "Together these used 5.9 vCPU-hours."]}}